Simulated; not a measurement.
{"formula": "Bi2CoO6", "space_group": "P4_2/mnm", "property": "electric field gradients and quadrupole couplings", "method": {"name": "r²SCAN+U (U = 2.3 eV on Co)", "program": "dft", "known_error": "In our tests on 74 crystals, none a known magnet or with a U, 83 quadrupole couplings lay typically 10% from the measured ones, but small ones can be far off, and in four salts with nearly degenerate d orbitals Fe's Mössbauer splittings were mostly 1.6 to 3 times too large."}, "notes": ["The gradients are for atoms at rest. Vzz is the tensor's principal value of largest size. A coupling is the size of eQVzz/h, for the isotope's tabulated quadrupole moment Q (Stone, IAEA, INDC(NDS)-0833, 2021, and for Bi arXiv:2503.19488). A site's number counts its element's sites in the structure's order. The gradients are calculated with harder PAW data than usual, which can change the gradients at elements other than Bi by about a tenth.", "Spin–orbit coupling is left out, which can move the gradients at and beside Bi. In our tests it moved some heavy elements' by next to nothing, and Bi's in Bi₂Se₃ by over half.", "The gradients are those of the magnetic state, whose order, uneven filling of the orbitals or slight distortion can give a site a gradient or an asymmetry that the structure's symmetry forbids. Where it makes a site's atoms differ, the largest is given. An NQR line leaves out the hyperfine field of that order, which would split it.", "The remaining notes are on the crystal's structure and ground state.", "r²SCAN+U can choose the wrong magnetic order, or give one to a crystal that really has none."], "caution": "Some of these results are doubtful; see the notes after them.", "values": {"sites": {"Bi": {"Vzz_1e21_V_per_m2": 13.5, "asymmetry": 0.86, "Vzz_axis": "at right angles to c", "isotope": "209Bi", "quadrupole_coupling_size_MHz": 138, "highest_NQR_line_MHz": 21.6}, "Co": {"Vzz_1e21_V_per_m2": -11.2, "asymmetry": 0.12, "isotope": "59Co", "quadrupole_coupling_size_MHz": 113, "highest_NQR_line_MHz": 24.2}, "O1": {"Vzz_1e21_V_per_m2": -13.0, "asymmetry": 0.48, "isotope": "17O", "quadrupole_coupling_size_MHz": 8.05, "highest_NQR_line_MHz": 2.32}, "O2": {"Vzz_1e21_V_per_m2": -12.4, "asymmetry": 0.77, "isotope": "17O", "quadrupole_coupling_size_MHz": 7.65, "highest_NQR_line_MHz": 2.1}}}, "structure": {"cell": {"a": 4.829, "c": 9.834}, "sites": [["Bi", "4e", 0, 0, 0.3333], ["Co", "2a", 0, 0, 0], ["O", "4f", 0.3002, 0.3002, 0], ["O", "8j", 0.3093, 0.3093, 0.3358]], "relaxed_in": "r²SCAN+U (U = 2.3 eV on Co)", "starting_structure": "a calculated one from the Alexandria database"}, "ground_state": {"method": "r²SCAN+U", "program": "dft", "energy_above_hull_meV_per_atom": 44, "magnetic_order": "antiferromagnetic"}, "notes_on_the_results": {"notes": ["By Löwdin's projections, Bi's p orbital along the axis of Vzz holds 0.54 electrons, and the two across it 0.55 each on average. These counts move charge from anions to cations, so they compare only between sites with like neighbours, and to about 0.03 electron. In our tests an imbalance of under 0.2 electron followed the gradient poorly.", "At Co, O1 and O2, a coarser mesh of k-points may change the gradient by up to a quarter, or by 0.04 × 10²¹ V/m² where it is small.", "Where the asymmetry is near 1, Vzz's sign and axis say little.", "The remaining notes are on the crystal's structure and ground state.", "The electrons with a U may settle in several states, and this is the lowest that a search found in this cell.", "The crystal comes out as a metal with its U, which suits insulators: a U favours moments, and an order of charges or orbitals that would open a gap can be missed."]}, "run_times": {"this_property": ["r²SCAN+U single point with electric field gradients, 2 runs (36 atoms, spin-polarised, 800 eV cutoff): 2.5 min (108 k-points) and 3.6 min (224 k-points) on 16 vCPUs (AMD EPYC).", "r²SCAN+U single point (36 atoms, 192 k-points, spin-polarised): 72 s on 16 vCPUs (AMD EPYC).", "Together these used 1.9 vCPU-hours."]}}